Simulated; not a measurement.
{"formula": "BaSrPtSi", "space_group": "R3m", "property": "one free layer's structure and bands, and the energy to peel it off the crystal", "method": {"name": "r²SCAN+rVV10", "program": "dft", "known_error": "In our tests its exfoliation energies lay within the wide scatter of measurements for three crystals and 35% under the one measurement for a fourth, and of gapless layers only graphene has been compared, whose work function it put 0.3 eV too low."}, "notes": ["Energies are for each Å² that the layer has in the crystal.", "The layer's values leave out spin–orbit coupling.", "The layer was relaxed with about 14 Å of vacuum between its images, keeping its symmetry, and wasn't tested for distortions or unstable vibrations. Its cell is converged to about 0.3% by its stress, with any steps made between relaxations in fixed cells.", "The space group and the ground state are the bulk crystal's, as are the sizes of the errors in the later notes, though their warnings about the method hold for the layer too."], "caution": "Some of these results are doubtful; see the notes after them.", "values": {"exfoliation_energy_meV_per_Å2": 39.4, "exfoliation_energy_meV_per_atom": 157, "layer_band_gap_eV": 0.0, "layer_work_function_eV": 2.83, "layer_magnetic_order": "none", "layer_thickness_between_outermost_nuclei_Å": 3.97, "layer_strain_when_freed_percent": 2.4, "layer_spacing_in_the_crystal_Å": 8.57, "shortest_contact_between_layers_Å": 4.95}, "structure": {"free_layer": {"layer_group_in_its_standard_setting": "p3m1", "cell": {"a": 4.387, "b": 4.387, "gamma": 120.0}, "columns": ["element", "x", "y", "height_Å"], "atoms": [["Ba", 0.0, 0.0, -1.984], ["Sr", 0.0, 0.0, 1.984], ["Pt", 0.3333, 0.6667, 0.096], ["Si", 0.6667, 0.3333, 0.101]], "relaxed_in": "r²SCAN+rVV10"}, "bulk_crystal": {"cell": {"a": 4.284, "c": 25.7}, "sites": [["Ba", "3a", 0, 0, 0], ["Sr", "3a", 0, 0, 0.1663], ["Pt", "3a", 0, 0, 0.4201], ["Si", "3a", 0, 0, 0.7536]], "relaxed_in": "r²SCAN+rVV10", "starting_structure": "a calculated one from the Alexandria database"}}, "ground_state": {"method": "r²SCAN+rVV10", "program": "dft", "energy_above_hull_meV_per_atom": 88, "magnetic_order": "none"}, "notes_on_the_results": {"notes": ["Those differ slightly, which adds to the error of any difference between the runs, and can by itself fail a check.", "The layer's bands touch or nearly do, so in this method any gap is under 0.05 eV.", "The shortest contact between the crystal's layers is Ba–Sr, which may be partly a chemical bond, unlike those in the van der Waals crystals of our tests."]}, "run_times": {"this_property": ["r²SCAN+rVV10 single point, 3 runs (4 atoms, 1,352 k-points): 50 to 62 s each on 4 vCPUs (AMD EPYC), summing to 2.8 min.", "r²SCAN+rVV10 single point (4 atoms, 1,352 k-points): 27 s on 16 vCPUs (AMD EPYC).", "r²SCAN+rVV10 single point, 4 runs (4 atoms, 169 k-points, cell with vacuum): from 19 s to 85 s (spin-polarised) on 4 vCPUs (AMD EPYC), summing to 3.3 min.", "r²SCAN+rVV10 relaxation in a fixed cell, 4 runs (4 atoms, 169 k-points, cell with vacuum): from 61 s (3 steps) to 73 s (4 steps) on 4 vCPUs (AMD EPYC), summing to 4.5 min.", "r²SCAN+rVV10 single point with band energies (4 atoms, 169 k-points, bands at 113 k-points, cell with vacuum): 15 s on 16 vCPUs (AMD EPYC).", "Together these used 54 vCPU-minutes."]}}